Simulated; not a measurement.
{"formula": "Sr2AuGe", "space_group": "P2_1/m", "property": "relaxed structure and formation energy", "method": {"name": "r²SCAN", "program": "dft", "known_error": "On alloys and other crystals with few anions or none in our tests, it missed measured formation enthalpies by 0.05 eV per atom and volumes by 1.5% on average. Its competing phases and elements may have used any of our builds. Put on one zero, their energies agreed within 0.13 meV per atom in nine of ten, but about one magnetic run in fifty ended in another state."}, "notes": ["A learned potential took the relaxation's first steps, and DFT finished it. No distortion of lower symmetry was looked for, except any that an order of spins or orbitals brings, so the crystal may be unstable against one.", "The values with spin–orbit coupling rest on a further run, with no atom moved. All the others leave it out.", "The hull is built from a list of measured and predicted phases of these elements, in the same method. Most of those were relaxed by a learned potential and then loosely by DFT, which in a few left the potential's cell as it was.", "In our tests the cohesive energies of 22 transition metals missed by 0.4 eV per atom on average, and a compound carries its elements' errors in proportion.", "The states at the Fermi level are averaged over about 0.1 eV.", "A label such as Sr1 counts that element's sites, in the structure's order.", "The formation energy is relative to fcc Sr (ferromagnetic in r²SCAN, unlike the real metal; the moments lower that metal by about 8 meV per Sr atom), fcc Au and diamond Ge.", "Our list of phases has no other structure of this formula, so none was compared."], "structure": {"cell": {"a": 6.11, "b": 4.643, "c": 8.789, "beta": 108.77}, "sites": [["Sr", "2e", 0.2064, 0.25, 0.4237], ["Sr", "2e", 0.7142, 0.25, 0.9342], ["Au", "2e", 0.1644, 0.25, 0.7799], ["Ge", "2e", 0.6471, 0.25, 0.2859]], "relaxed_in": "r²SCAN", "before_relaxation": {"source": "a calculated one from the Alexandria database", "space_group": "P2_1/m", "cell": {"a": 6.176, "b": 4.66, "c": 8.856, "beta": 109.24}, "sites": [["Sr", "2e", 0.2074, 0.25, 0.4241], ["Sr", "2e", 0.7136, 0.25, 0.9337], ["Au", "2e", 0.1594, 0.25, 0.7811], ["Ge", "2e", 0.6455, 0.25, 0.2868]]}}, "values": {"formation_energy_eV_per_atom": -0.713, "energy_above_hull_meV_per_atom": 58, "cohesive_energy_eV_per_atom": 3.44, "band_gap_eV": 0.0, "states_at_fermi_level_per_eV_per_atom": 0.54, "unenhanced_sommerfeld_coefficient_mJ_per_K2_per_mol_of_atoms": 1.28, "density_g_per_cm3": 6.26, "volume_Å3_per_atom": 29.51, "magnetic_order": "none", "formation_energy_with_spin_orbit_eV_per_atom": -0.719, "band_gap_with_spin_orbit_eV": 0.0, "states_at_fermi_level_with_spin_orbit_per_eV_per_atom": 0.53, "dimensions_of_bonding": 3, "is_polar": false, "nearest_neighbours_Å": {"Au–Ge": 2.73, "Sr–Au": 3.19}, "neighbours": {"Sr1": "3 Au (1 at 3.22 and 2 at 3.33 Å), 4 Ge (1 at 3.24, 1 at 3.29 and 2 at 3.35 Å) and 6 Sr (2 at 3.97, 2 at 4.06 and 2 at 4.12 Å)", "Sr2": "4 Au (1 at 3.19, 2 at 3.32 and 1 at 3.44 Å), 3 Ge (1 at 3.25 and 2 at 3.35 Å) and 6 Sr (2 at 3.94, 2 at 4.04 and 2 at 4.06 Å)", "Au": "2 Ge at 2.73 Å (116° apart) and 7 Sr at 3.19 to 3.44 Å", "Ge": "2 Au at 2.73 Å (116° apart) and 7 Sr at 3.24 to 3.35 Å"}, "lowest_mixture_of_other_formulas": [{"formula": "SrAu", "space_group": "P2_1/m", "share_of_atoms": 0.5, "formation_energy_eV_per_atom": -0.822, "structure_is_from": "the Materials Project"}, {"formula": "SrGe", "space_group": "Cmcm", "share_of_atoms": 0.5, "formation_energy_eV_per_atom": -0.721, "structure_is_from": "the Materials Project"}], "energy_above_that_mixture_meV_per_atom": 58}, "notes_on_the_results": {"notes": ["No lower state came from starting with parallel or opposed spins."]}, "run_times": {"relaxation_and_ground_state": ["The learned potential PET-MAD, first guess at the structure, which DFT may not use (8 atoms): 12 s on 4 vCPUs (AMD EPYC).", "r²SCAN single point, 8 runs (8 atoms): from 12 s (150 k-points, light settings) to 31 s (150 k-points, spin-polarised, light settings) on 4 vCPUs (AMD EPYC), summing to 2.5 min.", "r²SCAN single point, 5 runs: from 10 s (8 atoms, 378 k-points) to 23 s (16 atoms, 72 k-points, spin-polarised, light settings) on 16 vCPUs (AMD EPYC), summing to 91 s.", "r²SCAN relaxation (8 atoms, 168 k-points, 5 steps): 14 s on 16 vCPUs (AMD EPYC).", "r²SCAN single point with band energies (8 atoms, 200 k-points, bands at 272 k-points): 15 s on 16 vCPUs (AMD EPYC).", "r²SCAN single point with density of states (8 atoms, 96 k-points, 768-point k-mesh for the density of states): 11 s on 16 vCPUs (AMD EPYC).", "r²SCAN+SOC single point with density of states (8 atoms, 96 k-points, 768-point k-mesh for the density of states): 38 s on 16 vCPUs (AMD EPYC).", "Together these used 56 vCPU-minutes."]}}